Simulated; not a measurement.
{"formula": "Bi4MgO8", "space_group": "P-1", "property": "surface energy and band edges", "of": {"face": "(1 0 -1)", "termination": "Bi, with O at 0.83 Å beneath it as cut"}, "method": {"name": "r²SCAN on a slab, with HSE06 for the band edges that are marked so", "program": "dft", "known_error": "In our tests on ten faces, ionisation energies were on average 0.4 eV off in HSE06 and 0.8 in r²SCAN, and up to 1.1 and 1.7 too low (MgO), and seven faces' affinities 0.3 and 0.4 eV off on average, and up to 0.9 and 1.2; the surface energy is untested."}, "notes": ["The slab is bare and stoichiometric. A learned potential (PET-OMat) chose its cut and starting positions, from which r²SCAN relaxed it, with its middle held. A reconstruction may have been missed."], "caution": "Some of these results are doubtful; see the notes after them.", "structure": {"cell": {"a": 6.262, "b": 6.27, "c": 6.454, "alpha": 110.5, "beta": 111.82, "gamma": 104.56}, "sites": [["Bi", "1a", 0, 0, 0], ["Bi", "1f", 0.5, 0, 0.5], ["Bi", "2i", 0.2978, 0.4944, 0.7212], ["Mg", "1c", 0, 0.5, 0], ["O", "2i", 0.0048, 0.6644, 0.7684], ["O", "2i", 0.0466, 0.8475, 0.2528], ["O", "2i", 0.3984, 0.6381, 0.1327], ["O", "2i", 0.4153, 0.1889, 0.2351]], "relaxed_in": "r²SCAN", "starting_structure": "a calculated one from the Materials Project", "slab": {"atoms": 39, "thickness_A": 15.8, "surface_cell": {"a": 6.27, "b": 6.49, "gamma": 67.9}}}, "values": {"surface_energy_J_per_m2": 0.31, "ionisation_energy_eV": 4.45, "electron_affinity_eV": 3.36, "ionisation_energy_hse06_eV": 4.82, "electron_affinity_hse06_eV": 3.11, "gap_at_face_eV": 1.09, "tensile_surface_stress_averaged_over_directions_N_per_m": 0.3, "outer_atoms_move_out_from_slab_middle_A": {"Bi": -0.14}}, "ground_state": {"method": "r²SCAN", "program": "dft", "energy_above_hull_meV_per_atom": 89, "magnetic_order": "none"}, "notes_on_the_results": {"notes": ["The surface energy isn't converged with thickness: a thinner slab gives 0.39 J/m².", "The cut breaks 10.6 Bi–O (2.25 to 2.40 Å) bonds per nm², besides 5.3 Bi–O (2.73 Å) contacts, for the two new faces together.", "The values leave out spin–orbit coupling, which takes the crystal's gap from 1.09 to 1.09 eV, and can move both band edges.", "The remaining notes are on the crystal's structure and ground state.", "Learned potentials relaxed some other structures of this formula and put them higher, and DFT didn't calculate them, so one may still be lower.", "At its size, the gap in r²SCAN is typically 20 to 40% too narrow, by our tests, and can be under half the real one."]}, "run_times": {"this_property": ["The learned potential PET-OMat, first guess at the structure, which DFT may not use (13 atoms): 12 s on 4 vCPUs (AMD EPYC).", "The learned potential PET-OMat, screening and relaxations of candidate slabs, 3 runs (at most 128 atoms): from 75 s (1 face) to 11 min (18 faces) on 16 vCPUs, summing to 14 min.", "r²SCAN relaxation in a fixed cell (26 atoms, 9 k-points, cell with vacuum, 7 steps): 42 s on 4 vCPUs (AMD EPYC).", "r²SCAN single point, 3 runs: from 9 s (13 atoms, 80 k-points) to 33 s (26 atoms, 16 k-points, cell with vacuum) on 4 vCPUs, summing to 57 s.", "r²SCAN relaxation in a fixed cell, 5 runs (cell with vacuum): from 33 s (52 atoms, 6 k-points, 9 steps) to 5.4 min (78 atoms, 24 k-points, 15 steps) on 16 vCPUs, summing to 8.7 min.", "r²SCAN relaxation in a fixed cell (52 atoms, 6 k-points, cell with vacuum, 10 steps): 3.9 min on 4 vCPUs (Intel Xeon Platinum 8488C).", "r²SCAN single point, 10 runs: from 15 s (52 atoms, 6 k-points, cell with vacuum) to 5.9 min (78 atoms, 45 k-points, cell with vacuum) on 16 vCPUs, summing to 13 min.", "r²SCAN single point, 2 runs (cell with vacuum): 23 s (26 atoms, 4 k-points) and 33 s (52 atoms, 2 k-points) on 4 vCPUs (Intel Xeon).", "r²SCAN single point (26 atoms, 624 k-points): 5 s on one H100 GPU.", "r²SCAN single point with band energies, 3 runs (cell with vacuum): from 40 s (39 atoms, 16 k-points, bands at 20 k-points) to 4.2 min (78 atoms, 48 k-points, bands at 17 k-points) on 16 vCPUs (Intel Xeon), summing to 6.9 min.", "r²SCAN single point with band energies, 2 runs (13 atoms, bands at 1 k-point): 14 s (48 k-points) and 25 s (100 k-points) on 4 vCPUs (Intel Xeon).", "HSE06 single point with band energies (13 atoms, 100 k-points, bands at 3 k-points): 40 s on 16 vCPUs (Intel Xeon).", "HSE06 single point, 3 runs (cell with vacuum): from 31 s (26 atoms, 4 k-points) to 3.4 min (52 atoms, 6 k-points) on 16 vCPUs (Intel Xeon), summing to 4.7 min.", "Together these used 13 vCPU-hours and 5 s of an H100.", "These runs were for 4 cuts of its faces together."]}}